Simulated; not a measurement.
{"formula": "Sr2Pd3Zn6", "space_group": "P-62m", "property": "plasma frequency and Fermi velocity", "method": {"name": "r²SCAN", "program": "The DFT code and BoltzTraP2 26.3.1", "known_error": "In our tests on 28 metals, its plasma frequencies missed the measured ones by 13% in the median and were mostly too high, most of all in the magnets Fe and FeSn, at 1.7 and 2.6 times the measured."}, "notes": ["BoltzTraP2 interpolated the bands from 1403 irreducible k-points. The sums over the Fermi surface are at 300 K, without spin–orbit coupling. The plasma frequency is Drude's, unscreened. All electrons are taken to have one mean free path λ, which isn't calculated. Correlations that make electrons heavier are left out."], "structure": {"cell": {"a": 7.742, "c": 4.153}, "sites": [["Sr", "2c", "1/3", "2/3", 0], ["Pd", "3g", 0.3793, 0, 0.5], ["Zn", "3f", 0.1892, 0, 0], ["Zn", "3g", 0.7212, 0, 0.5]], "relaxed_in": "r²SCAN", "starting_structure": "a calculated one from the Alexandria database"}, "values": {"plasma_frequency_eV": 5.2, "rms_fermi_velocity_1e5_m_per_s": 7.3, "resistivity_times_mean_free_path_1e-16_ohm_m2": 14.1, "lowest_plasma_frequency_eV": 5.12, "highest_plasma_frequency_eV": 5.35, "resistivity_times_mean_free_path_along_best_axis_1e-16_ohm_m2": 12.5, "resistivity_times_mean_free_path_along_worst_axis_1e-16_ohm_m2": 15.1}, "ground_state": {"method": "r²SCAN", "program": "dft", "energy_above_hull_meV_per_atom": 79, "magnetic_order": "none"}, "notes_on_the_results": {"notes": ["The plasma frequency is 5.12 eV in the ab plane and 5.35 along c, with a root mean square of 5.20. On their own k-mesh, these sums have 0.38 states per eV and atom at the Fermi level.", "The resistivity times λ is 15.1 × 10⁻¹⁶ Ω m² in the ab plane and 12.5 along c, with a harmonic mean of 14.1."]}, "run_times": {"this_property": ["r²SCAN single point with band energies (11 atoms, 250 k-points, bands at 42 k-points): 17 s on 4 vCPUs (AMD EPYC).", "r²SCAN single point with band energies, 8 runs (11 atoms, 250 k-points): from 18 s (bands at 108 k-points) to 43 s (bands at 1,403 k-points) on 16 vCPUs, summing to 4.3 min.", "BoltzTraP2, band interpolation and Boltzmann transport, 5 runs (11 atoms, 6 bands): from 8 s (42 irreducible k-points) to 24 s (1,403 irreducible k-points) on 4 vCPUs (Intel Xeon), summing to 61 s.", "Together these used 74 vCPU-minutes."]}}